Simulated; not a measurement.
{"formula": "Ba6NSe2I3", "space_group": "C2/m", "property": "plasma frequency and Fermi velocity", "method": {"name": "r²SCAN+rVV10", "program": "The DFT code and BoltzTraP2 26.3.1", "known_error": "In our tests on 28 metals, its plasma frequencies missed the measured ones by 13% in the median and were mostly too high, most of all in the magnets Fe and FeSn, at 1.7 and 2.6 times the measured."}, "notes": ["BoltzTraP2 interpolated the bands from 398 irreducible k-points. The sums over the Fermi surface are at 300 K, without spin–orbit coupling. The plasma frequency is Drude's, unscreened. All electrons are taken to have one mean free path λ, which isn't calculated. Correlations that make electrons heavier are left out."], "structure": {"cell": {"a": 7.907, "b": 13.632, "c": 8.479, "beta": 107.95}, "sites": [["Ba", "4i", 0.2305, 0, 0.7936], ["Ba", "8j", 0.2131, 0.1482, 0.196], ["N", "2a", 0, 0, 0], ["Se", "4g", 0, 0.335, 0], ["I", "2d", 0, 0.5, 0.5], ["I", "4h", 0, 0.1787, 0.5]], "relaxed_in": "r²SCAN+rVV10", "starting_structure": "a calculated one from the Alexandria database"}, "values": {"plasma_frequency_eV": 2.23, "rms_fermi_velocity_1e5_m_per_s": 3.89, "resistivity_times_mean_free_path_1e-16_ohm_m2": 41.0, "lowest_plasma_frequency_eV": 1.83, "highest_plasma_frequency_eV": 2.43, "resistivity_times_mean_free_path_along_best_axis_1e-16_ohm_m2": 35.6, "resistivity_times_mean_free_path_along_worst_axis_1e-16_ohm_m2": 57.0}, "ground_state": {"method": "r²SCAN+rVV10", "program": "dft", "energy_above_hull_meV_per_atom": 26, "magnetic_order": "none"}, "notes_on_the_results": {"notes": ["The plasma frequency is 2.43 eV along a, 2.37 along b and 1.83 normal to the ab plane, with a root mean square of 2.23. On their own k-mesh, these sums have 0.45 states per eV and atom at the Fermi level.", "The resistivity times λ is 35.6 × 10⁻¹⁶ Ω m² along a, 36.4 along b and 57.0 normal to the ab plane, with a harmonic mean of 41.0."]}, "run_times": {"this_property": ["r²SCAN+rVV10 single point with band energies, 5 runs (12 atoms, 5×5×5 k-mesh): from 25 s (bands at 160 k-points) to 70 s (bands at 55 k-points) on 16 vCPUs (Intel Xeon), summing to 3.5 min.", "BoltzTraP2, band interpolation and Boltzmann transport, 3 runs (12 atoms, 4 bands): from 2 s (55 irreducible k-points) to 3 s (398 irreducible k-points) on 4 vCPUs (AMD EPYC), summing to 8 s.", "Together these used 57 vCPU-minutes."]}}